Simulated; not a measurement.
{"step": "Si2Cl6* → SiCl2SiCl3* + Cl*", "covered_by": "I*, 6 in the cell, or 4.8 a nm²", "face": "tetragonal MoSi₂(112)", "about": "Part of a network of reactions for the thermal atomic layer deposition of MoSi2 on itself. The slab was cut from the crystal at rev-vdW-DF2's lattice (a = 3.215, c = 7.867 Å), and is 8.3 Å thick, with its lowest 57% of atoms held and Si outermost. In rev-vdW-DF2 it had the lowest surface energy of 19 endings of 9 low-index faces that aren't polar, each in its smallest cell, at chemical potentials midway between those of the film's equilibria with its two neighbouring solids. In rev-vdW-DF2's tests of this slab with Cl, CO and an adatom, a finer k-mesh than the energies' moved an energy of adsorption by up to 0.02 eV (1.8%), a wider cell (where the site was the same) by 0.03 eV (2.3%), and more held layers by 0.09 eV (7.4%), where the percentages are of those energies' mean size. Its outer atoms shift off their symmetric places, in patterns that lie within 0.02 eV a cell of one another. The film is taken to be this form of the crystal, though it may grow in another, or be amorphous.", "method": "Plane-wave PAW DFT in our DFT code. rev-vdW-DF2 made the structures and vibrations, from starts that learned potentials proposed, and r²SCAN+rVV10, optB88-vdW and RPBE are single points on those structures. optB88-vdW is close kin to rev-vdW-DF2, so their agreement shows little. RPBE has no dispersion, so it binds large fragments too weakly, to the slab and to each other. A star marks what is adsorbed. Energies are electronic, with no zero-point energy unless they say so. PET-MAD ran with D3 dispersion. The slab is Mo24Si60, with its lowest 48 atoms held, in a cell of 1.24 nm² by 30 Å, with a dipole correction. Its k-mesh is 2×2 shifted for structures and 3×3 for energies, which are extrapolated from a Gaussian smearing of 0.2 eV. Each energy had a search for lower electronic states. rev-vdW-DF2's also tested for a magnet, and the other methods have spin only where it found one. In a bond or a structure the slab's atoms are marked (s) and the layer's (l), and z is from the slab's highest atom under the layer alone. Atoms count as bonded within 1.22 times the sum of their covalent radii plus 0.1 Å, and hollows of different stacking aren't told apart. Wavenumbers are with the slab held still, so by the reduced mass the stretch of a bond to one of its atoms is too low, by up to about half where that atom is much the lighter. The layer is held still too, so the stretch of a heavy atom's bond to one of its light atoms can be several times too low. The layer's copies are spectators, and whatever the equation names is added to them. Every structure has that same count, which stay whole on the slab but are arranged anew, and its energy is taken against the layer alone, as its own search arranged it, which needn't be the lowest way. What is added can squeeze the spectators into the rest of a small cell, which can cost more than on a wide face at this coverage. Only a metal atom that is added, bare or in a complex, may bond to spectators, and not if one of its ligands is their like. Any other bond to one counts as another species, and so as another step. Whether such a layer would form, or last at a process's temperature, isn't tested here. Each reactant and product is at its lowest found, in a cell of its own with the whole layer. But Si2Cl6* was sought by landing the free molecule, so a lower form may lie behind a barrier. A path may pass through such a form, and the values still count from the given one.", "the_layer_alone_in_rev-vdW-DF2": {"copies_by_their_bonds": {"I to 1 Si": 6}}, "search": "The learned potential PET-MAD began 18 scans and 40 guesses with the bonds half made, tried tops in 96 further arrangements of the spectators, and refined the lowest. DFT tried 1 of its lowest paths, and a lower one may exist. Moves between sites, of the spectators too, are taken to be faster than the step.", "known_errors": ["Against 15 barriers of small molecules on Ru, Rh, Ir and NiAl, derived from measurements (three are those of functionals that match molecular beams, one of them RPBE), the mean absolute error was 0.41 eV (46% of the mean size) in rev-vdW-DF2, 0.50 (55%) in r²SCAN+rVV10, 0.35 (39%) in optB88-vdW and 0.16 (18%) in RPBE. On average rev-vdW-DF2 put the 7 from the gas 0.56 eV (77%) too low, the 5 splittings on the surface 0.29 eV (31%) too low and the 3 recombinations 0.28 eV (22%) too high. In rev-vdW-DF2, 29 differences between them of over 0.2 eV (0.87 on average) were 58% off, and 86% had the right sign. So rev-vdW-DF2 missed our pass mark (0.2 eV and 25%, with differences under 50% off and 85% right in sign). RPBE met it. Trends between faces are barely tested. No measured case had a halogen, a precursor or a large ligand, or was on Mo or a silicide.", "That check is of clean faces. Among spectators only two values were checked, water's binding among O on Ru and CO's barrier to burning among O on Rh (with 0.44 of a layer, against the measured 0.5), and the mean absolute error was 0.18 eV (20% of the mean size) in rev-vdW-DF2, 0.33 (37%) in r²SCAN+rVV10, 0.18 (21%) in optB88-vdW and 0.27 (30%) in RPBE. These are too few for a pass.", "A lower arrangement may exist. A fragment that is no step's reactant has seldom had such a start.", "Of 161 random states and tops on covered faces, a search twice as long from another seed found one lower by over 0.1 eV for 29 (18%), by 1.12 eV at most, and only a higher one for 25. It found one for 1 of the 2 that had none.", "In 14 random cases with no spin in the narrower cells, VASP's r²SCAN+rVV10 gave the saddles' heights over their two ends within 0.008 eV of this program's on average (1.0% of their mean size), and 0.04 eV at worst."], "outcome": "The top is a saddle that was converged on DFT's forces, with a negative curvature along its mode. DFT relaxations from its two sides gave the structures before and after it. Those could stop at 0.05 eV/Å, so either may be a shelf and no true minimum.", "top_above_the_reactants_eV": {"covered": {"r²SCAN+rVV10": 1.94, "optB88-vdW": 1.93, "RPBE": 3.65}, "clean": {"rev-vdW-DF2": 0.31, "r²SCAN+rVV10": 0.45, "optB88-vdW": 0.3, "RPBE": 0.79}}, "top_above_the_free_molecule_eV": {"covered": {"optB88-vdW": 1.38, "RPBE": 3.87, "signs": "agree"}, "clean": {"rev-vdW-DF2": -0.27, "r²SCAN+rVV10": -0.15, "optB88-vdW": -0.43, "RPBE": 1.16}}, "rise_of_the_top_from_the_clean_face_eV": {"r²SCAN+rVV10": 1.65, "optB88-vdW": 1.81, "RPBE": 2.7, "signs": "agree"}, "rates": {"about": "By transition-state theory, at kT/h over the highest in free energy of the top and the two sides, with no tunnelling, diffusion or count of equivalent paths. Where two fragments meet, a constant is per site, and is to be multiplied by both coverages. The adsorbate's atoms vibrate harmonically on a rigid slab, with imaginary modes and those under 50 cm⁻¹ raised to that, which understates the entropy of what is loosely bound. They leave out the layer's own vibrations and the entropy of its arrangements. The products apart have no energy here, so no rise to them is counted.", "°C": [200, 300, 400], "forward": {"rev-vdW-DF2_zero_point_change_to_the_top_eV": -0.02, "rev-vdW-DF2_prefactor_over_the_top_at_300_°C_per_s": "4.2e+11", "log10_rate_constant_per_s": {"rev-vdW-DF2": [-8.2, -4.7, -2.3], "r²SCAN+rVV10": [-8.8, -5.2, -2.7], "optB88-vdW": [-8.8, -5.2, -2.7], "RPBE": [-27.0, -20.3, -15.5], "range": [18.8, 15.6, 13.2], "range_without_RPBE": [0.6, 0.5, 0.4]}}, "from_the_gas": {"about": "Of an ideal gas that is trapped at every collision, and then either leaves or takes this step, on 15 sites a nm². It assumes a free way to where the path begins, which may be a ready hole in the layer, so the real chance may be orders of magnitude lower.", "collisions_per_site_and_s_at_10_Pa": [4900.0, 4500.0, 4100.0], "log10_chance_per_collision_if_the_way_in_is_free": {"rev-vdW-DF2": [-21.6, -18.7, -16.5], "r²SCAN+rVV10": [-21.7, -18.7, -16.6], "optB88-vdW": [-20.4, -17.6, -15.7], "RPBE": [-46.9, -39.5, -34.3], "range": [26.5, 21.9, 18.6], "range_without_RPBE": [1.3, 1.1, 0.9]}}}, "in_rev-vdW-DF2": {"apart": {"Si2Cl6*": "it lies clear of the slab"}, "along_the_path": {"before": {"eV_against_the_top_on_the_structures_mesh": -1.08, "parting_Si5–Cl8_Å": 2.05, "bonded": "it lies clear of the slab"}, "top": {"eV_against_the_top_on_the_structures_mesh": 0.0, "parting_Si5–Cl8_Å": 2.14, "bonded": "Si to 1 Si"}, "after": {"eV_against_the_top_on_the_structures_mesh": -0.7, "parting_Si5–Cl8_Å": 3.54, "bonded": "Si to 1 Si; Cl to 1 Si"}}, "at_the_top": {"bonds_to_the_slab_Å": {"Si5–Si(s)": [2.82]}, "own_bonds_Å": {"Cl1–Si2": 2.06, "Si2–Cl3": 2.06, "Si2–Cl4": 2.06, "Si2–Si5": 2.37, "Si5–Cl6": 2.12, "Si5–Cl7": 2.09, "Si5–Cl8": 2.14}, "bader_charge_e": -0.36, "bader_charges_e": {"Cl1": -0.73, "Si2": 2.02, "Cl3": -0.72, "Cl4": -0.72, "Si5": 1.97, "Cl6": -0.72, "Cl7": -0.73, "Cl8": -0.72}, "work_function_eV": {"the_layer_alone": 5.38, "with_it": 5.64}, "wavenumbers_cm-1": "88i 10 19 30 46 75 81 99 108 125 132 135 144 154 170 195 198 289 349 480 493 546 547 554", "to_the_nearest_spectators_Å": ["Cl7–I(l) 3.43", "Cl6–I(l) 3.46", "Cl6–I(l) 3.50"], "structure_Å": "Cl1 0.00 0.00 5.59; Si2 -0.24 -2.01 5.18; Cl3 1.44 -3.00 5.87; Cl4 -1.86 -2.66 6.27; Si5 -0.59 -2.48 2.89; Cl6 1.43 -2.36 2.28; Cl7 -1.04 -4.51 3.10; Cl8 -2.35 -1.26 2.75; Si(s) -0.99 -2.52 0.10; I(l) -4.05 -4.50 1.47; I(l) 1.63 1.09 2.44; I(l) 2.43 -5.72 2.49"}}, "notes": ["On the clean face, the saddle's mode hardly changes the reacting Cl–Si distance, so it's mainly another motion, such as a turn, a slide or an approach to the slab.", "The two faces' tops are bound in unlike ways, so their difference includes a change of path.", "In RPBE the reactant lies above the free molecule at this structure, so barriers and rates from that state mean little there."], "notes_on_the_results": {"doubts": ["The top, with the layer, moves an atom of the slab by about 0.84 Å, so it doesn't simply lie on the face as that was cut."]}, "run_times": ["a search for a fragment's layers with the learned potential PET-MAD (102 atoms): 2,400 s on 16 vCPUs (AMD EPYC).", "anneals by molecular dynamics, and relaxations with a learned potential, and not DFT (90 atoms): 137 s on one shared H100.", "relaxations with a learned potential, and not DFT (90 atoms): 2 s on one shared H100.", "rev-vdW-DF2 relaxation of a slab in our DFT code, 5 runs (90 atoms): 58 to 161 s each on 16 vCPUs (AMD EPYC, Intel Xeon).", "rev-vdW-DF2 single point on a slab in our DFT code, with a search for lower electronic states, 4 runs (90 to 98 atoms): 33 to 375 s each on 16 vCPUs (AMD EPYC).", "a search for a fragment's poses with the learned potential PET-MAD (92 atoms): 610 s on 16 vCPUs (AMD EPYC).", "a search for a step's saddles with the learned potential PET-MAD, 2 runs (92 to 98 atoms): 1,423 to 3,196 s each on 16 vCPUs (AMD EPYC).", "a search for a fragment's poses among spectators with the learned potential PET-MAD (98 atoms): 334 s on 16 vCPUs (AMD EPYC).", "rev-vdW-DF2 search for a saddle and its ends in our DFT code, with the learned potential PET-MAD choosing the steps (98 atoms): 717 s on 16 vCPUs (Intel Xeon).", "r²SCAN+rVV10 single point on a slab in our DFT code, with a search for lower electronic states, 2 runs (90 to 98 atoms): 130 to 150 s each on 16 vCPUs (AMD EPYC).", "optB88-vdW single point on a slab in our DFT code, with a search for lower electronic states, 2 runs (90 to 98 atoms): 95 to 109 s each on 16 vCPUs (Intel Xeon).", "RPBE single point on a slab in our DFT code, with a search for lower electronic states, 2 runs (90 to 98 atoms): 36 to 50 s each on 16 vCPUs (AMD EPYC).", "rev-vdW-DF2 force constants of an adsorbate by finite differences in our DFT code, 2 runs (98 atoms): 404 to 599 s each on 16 vCPUs (AMD EPYC, Intel Xeon)."]}